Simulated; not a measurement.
{"material": "amorphous Co₅₅Fe₂₂B₁₅Ga₈", "nominal_atomic_percent": {"B": 15.0, "Co": 55.0, "Fe": 22.0, "Ga": 8.0}, "how_its_cells_were_made": "The learned potential PET-OMat-S 1.0 cooled 4 melts of about 100 atoms (starting temperature 2700 to 3000 K) at 75 to 82 K/ps, with its pressure corrected to DFT's, to 45% of their starting temperature, and then to 300 K in a few ps. VASP, in r²SCAN at one k-point, with collinear spin from a ferromagnetic start, then relaxed each glass's atoms and volume at 0 K. So fast a quench leaves more disorder than a real glass has, and the composition may really crystallise or unmix.", "cell": "Number 4 of 4. One cell's values scatter about the glass's.", "atoms_in_the_cell": {"B": 15, "Co": 55, "Fe": 22, "Ga": 8}, "structure": {"method": "A learned potential's quench, relaxed in r²SCAN by VASP.", "cubic_cell_side_angstrom": 10.168, "positions_angstrom": {"B": [[6.2, 8.22, 8.08], [3.72, 4.87, 9.82], [5.27, 7.32, 3.08], [0.81, 3.59, 9.87], [5.09, 3.1, 3.0], [3.23, 0.0, 2.38], [7.6, 5.01, 3.81], [8.32, 1.96, 0.57], [0.27, 1.86, 2.96], [9.61, 6.86, 1.17], [0.12, 7.96, 7.53], [0.56, 9.96, 0.13], [3.63, 4.21, 2.61], [4.66, 7.77, 0.28], [1.09, 6.56, 8.47]], "Co": [[1.32, 0.19, 3.45], [0.93, 7.77, 4.02], [9.97, 1.53, 4.89], [9.36, 6.09, 7.77], [6.41, 2.35, 9.74], [4.0, 3.87, 4.54], [8.16, 5.0, 5.77], [8.39, 3.87, 10.02], [0.12, 7.93, 9.7], [4.13, 0.86, 0.74], [4.67, 1.75, 5.21], [5.09, 7.49, 6.58], [8.33, 2.73, 6.11], [2.65, 2.68, 9.53], [2.32, 4.9, 5.61], [2.28, 0.42, 9.19], [8.26, 2.04, 8.37], [4.26, 6.35, 4.54], [7.23, 4.4, 8.05], [4.91, 8.98, 1.82], [6.94, 3.1, 1.89], [8.58, 10.17, 9.67], [6.59, 3.21, 4.44], [3.36, 0.04, 4.45], [9.17, 7.49, 5.76], [0.37, 3.7, 5.95], [6.58, 8.62, 9.99], [5.12, 8.79, 4.46], [9.05, 3.64, 3.77], [1.6, 6.84, 1.48], [1.24, 6.67, 6.47], [6.44, 6.97, 1.5], [2.37, 5.71, 3.4], [5.33, 6.54, 9.03], [1.7, 1.27, 1.29], [6.77, 6.78, 4.47], [9.93, 3.14, 1.53], [9.74, 3.85, 8.09], [7.14, 6.6, 7.16], [4.83, 3.95, 8.51], [0.17, 5.48, 10.02], [0.92, 9.48, 5.84], [5.04, 9.95, 6.61], [9.49, 0.6, 1.63], [8.36, 8.43, 8.1], [8.11, 5.19, 1.82], [2.2, 4.38, 1.09], [0.08, 1.78, 9.69], [2.1, 1.99, 5.14], [1.94, 4.65, 8.46], [0.18, 5.33, 2.34], [8.44, 8.54, 1.27], [4.37, 8.96, 8.82], [6.89, 0.74, 5.05], [0.58, 8.8, 1.84]], "Fe": [[3.23, 2.07, 2.94], [0.33, 9.88, 8.23], [5.7, 5.09, 2.99], [0.84, 1.88, 7.34], [6.14, 2.39, 6.94], [3.06, 8.1, 3.04], [8.75, 7.08, 3.19], [3.52, 6.01, 7.4], [6.75, 0.51, 1.06], [4.08, 6.13, 1.5], [5.45, 1.03, 3.04], [8.1, 1.55, 3.2], [1.38, 3.56, 3.5], [2.81, 0.4, 6.86], [6.16, 4.82, 0.25], [2.67, 8.93, 0.62], [2.81, 6.73, 9.68], [6.97, 9.03, 3.04], [6.68, 0.18, 8.24], [4.49, 3.21, 0.95], [2.22, 8.36, 7.97], [8.0, 6.49, 9.74]], "Ga": [[9.24, 9.46, 3.99], [7.12, 8.71, 5.87], [2.94, 8.09, 5.58], [8.8, 0.35, 6.65], [4.51, 1.36, 8.59], [3.24, 3.1, 6.95], [5.59, 4.9, 6.13], [0.07, 5.62, 4.66]]}}, "density": {"method": "The volume that VASP's r²SCAN gave after the learned potential's quench.", "known_error": "Against 31 measured amorphous metals it was 3% high on average, and its root-mean-square error in a change was 9%.", "g_per_cm3": 8.2}}